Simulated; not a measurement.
{"material": "amorphous SiO₂/largely crystalline HfO₂ with an oxide layer of 75% Dy and 25% Gd", "family": "dipole layers between amorphous silica and largely crystalline hafnia", "design": {"dopant": "Gd", "codopant": "Dy", "share": 75}, "added_cations_1e14_per_cm2": {"Dy": 5.44, "Gd": 1.81}, "method": "Learned potentials made this structure. NEP89 quenched the two films, and PET-MAD relaxed them, and then, with every mass set to 25 u, melted the middle of the stack at 5000 K, held it at 3200 K for 4.5 ps, cooled it to 1400 K in 9 ps and then to 100 K, and relaxed it. r²SCAN in VASP at 420 eV (PAW, Γ point, dipole correction) then relaxed it for up to 12 steps, towards 0.12 eV/Å. Atoms tagged 0 stayed where the potentials put them, and those tagged 2 moved as one body. A threshold shift is the vacuum step of a blank, which is the same stack with a layer of HfO₂, less this stack's. The learned potential is poor for open 4f shells, so it melted Y in place of Dy, and only the DFT relaxation tells the two apart. There Dy is trivalent, with its 4f electrons held in the core, so their levels are left out of the gap. The learned potential is poor for open 4f shells, so it melted Y in place of Gd, and only the DFT relaxation tells the two apart. There Gd is trivalent, with its 4f electrons held in the core, so their levels are left out of the gap. Our DFT code has no PAW file of Eu, Gd or Yb with 4f in the core, so VASP calculated these cells. The undoped ones are our DFT code's.", "check_against_measurements": "This method missed its check: for six elements, differences between mean shifts were 0.32 V off, where 0.25 was allowed and predicting no change gives 0.44. That supports a large change's direction, and not its size. The other quantities are unchecked. Measured with Dy alone, in other stacks: about −0.25 V from a 1 nm cap, of which an unknown share reached the interface (Van Elshocht et al., Journal of Vacuum Science and Technology B 27, 209, 2009). Measured with Gd alone, in other stacks: about −0.35 V from a cap of unknown dose, though +0.11 V without the gate's silicon overlayer (Caraveo-Frescas et al., Applied Physics Letters, 2012).", "limits": "There is no silicon channel, gate metal or fixed charge, and the layer was put at the interface by hand. The potentials have no explicit long-range electrostatics. PET-MAD's energies favour large dipoles more than r²SCAN's do, so it probably exaggerates differences between layers. The slab's free faces can set its gap. The melt's height is fixed by an assumed volume for each oxide, which the added thickness mostly repeats.", "note": "This is one small glass. Its step scatters from glass to glass by 0.6 to 1.2 V, depending on the layer, so only the mean of many is a prediction. A state's shares are of its weight inside VASP's PAW spheres, and another division would give other shares.", "caution": "Some of these results are doubtful; see the notes after them.", "zero_of_the_shifts": "The blank only adds HfO₂ to HfO₂, which should shift nothing, yet its vacuum step lies 0.26 ± 0.05 V from that of the stack with no layer, for an unknown cause. So the zero of these shifts is unsure by about that much, and those from the blank were mostly more negative than the measured ones.", "threshold_shift_of_all_cells_V": {"mean": -0.451, "standard_error": 0.075, "cells": 128, "mean_from_the_stack_with_no_layer": -0.186}, "r2SCAN": {"vacuum_step_hafnia_less_silica_eV": 0.065, "slab_gap_eV": 3.405, "highest_filled_state_shares": {"O": 0.83, "Si": 0.0, "Hf": 0.01, "Dy": 0.15, "Gd": 0.01}, "lowest_empty_state_shares": {"O": 0.47, "Si": 0.52, "Hf": 0.0, "Dy": 0.02, "Gd": 0.0}, "threshold_shift_V": -1.031, "largest_force_left_eV_per_angstrom": 0.139, "dopants": {"Dy": {"effective_coordination_number": 4.65, "oxygen_bond_angstrom": 2.212, "share_of_its_oxygens_on_Si": 0.52, "share_of_its_oxygens_on_Hf": 0.43}, "Gd": {"effective_coordination_number": 4.78, "oxygen_bond_angstrom": 2.253, "share_of_its_oxygens_on_Si": 0.4, "share_of_its_oxygens_on_Hf": 0.6}}, "Si_O_Si_bridges": 40, "oxygens_on_one_Si": 15, "O_O_bonds": 0}, "HSE06_on_that_structure": {"slab_gap_eV": 4.369}, "structure_from_the_learned_potentials": {"cell_angstrom": [10.5, 10.5, 29.0], "elements": "O Si Si Si O O O Si O O O O O O O Si O O Si Si O O Si O O Si O O Si O Si O Si O Si O O O Si O O O O O Si Si O O O Si O O O O Si O O Si O O O O O Si O Si O Si Si Si O O O O Hf O O O Hf Hf O Hf O Hf Hf O O Hf O O O O Hf O O O O Hf Hf O O O Hf O O Hf O O O O Hf O Hf Hf O O Hf Hf Hf O O O O O O O O O Hf O O Hf Hf Hf Hf O O O O Hf O O O O O O O O O Dy O Gd Dy Dy O Dy Dy Gd O O Dy O O O", "tags": "00010101100101010011101101110001011110000001000010010101011110101100010112121211111222221212111212222222112122211212121121221211112122121122211111111111111111111111", "positions_angstrom": [[7.743, 0.365, 5.483], [9.655, 6.299, 8.102], [7.18, 1.645, 6.358], [8.725, 7.096, 11.048], [1.966, 5.513, 5.685], [2.757, 4.162, 9.595], [10.245, 7.582, 7.317], [2.641, 9.588, 10.227], [1.468, 0.058, 10.816], [6.762, 8.245, 5.289], [7.498, 1.3, 7.936], [9.474, 0.312, 9.982], [8.402, 5.485, 7.451], [5.7, 1.473, 11.914], [0.429, 5.288, 8.024], [8.404, 10.187, 11.04], [3.124, 0.401, 6.71], [3.268, 7.054, 7.448], [2.257, 8.322, 15.081], [0.446, 1.056, 10.055], [9.797, 7.115, 12.2], [9.973, 4.476, 5.732], [7.0, 5.415, 12.728], [4.219, 3.097, 13.356], [5.882, 6.712, 7.276], [8.887, 4.274, 14.59], [6.38, 7.648, 16.352], [6.871, 10.466, 10.158], [1.796, 0.036, 7.58], [5.55, 1.588, 6.159], [4.544, 6.226, 8.034], [1.362, 9.64, 15.05], [3.195, 3.532, 8.126], [9.413, 6.613, 9.649], [3.89, 4.953, 10.504], [9.325, 3.154, 13.397], [4.956, 3.779, 10.808], [1.057, 1.199, 8.474], [6.973, 10.341, 8.485], [4.412, 6.795, 5.15], [4.245, 4.676, 7.652], [9.366, 8.758, 5.298], [4.045, 2.17, 8.235], [7.473, 6.096, 11.34], [7.913, 9.271, 5.878], [8.308, 4.665, 6.054], [7.144, 5.593, 5.251], [2.264, 9.379, 8.625], [5.765, 6.206, 13.378], [2.872, 6.86, 5.87], [5.365, 10.351, 8.127], [4.591, 6.197, 9.65], [7.734, 9.245, 7.527], [2.703, 8.237, 11.085], [6.051, 6.814, 5.664], [4.041, 10.455, 10.393], [7.751, 3.126, 6.028], [5.395, 0.025, 11.262], [0.958, 4.474, 12.522], [3.36, 5.658, 11.841], [2.084, 7.313, 13.766], [1.903, 3.441, 7.114], [8.26, 8.613, 10.792], [0.908, 4.65, 6.591], [0.224, 2.344, 11.05], [5.291, 3.042, 12.211], [0.64, 10.018, 6.609], [0.274, 8.526, 6.117], [4.538, 0.976, 7.277], [0.316, 2.994, 12.586], [1.712, 7.989, 5.48], [5.522, 9.294, 12.225], [8.909, 2.583, 18.041], [2.294, 5.681, 22.029], [10.091, 2.119, 19.639], [10.267, 2.186, 21.823], [9.093, 8.512, 17.552], [2.295, 9.182, 22.032], [5.088, 1.992, 19.721], [4.91, 5.802, 19.72], [5.944, 3.949, 20.149], [9.97, 5.731, 19.717], [1.85, 7.423, 16.398], [3.76, 9.18, 23.43], [6.425, 0.438, 22.328], [7.54, 2.189, 22.03], [5.012, 5.687, 21.845], [6.425, 7.435, 22.328], [1.208, 2.156, 13.631], [5.055, 0.434, 23.802], [8.758, 4.074, 20.068], [7.871, 3.938, 23.846], [10.132, 9.136, 19.617], [3.313, 5.402, 18.57], [6.151, 5.567, 18.071], [7.537, 9.187, 22.033], [8.662, 5.736, 17.907], [3.76, 2.18, 23.43], [9.017, 2.186, 23.41], [10.309, 7.436, 23.777], [7.869, 0.438, 23.845], [10.266, 5.685, 21.823], [3.759, 5.681, 23.427], [5.012, 9.186, 21.846], [6.257, 7.405, 20.026], [2.365, 0.482, 18.501], [2.612, 7.43, 23.846], [9.045, 0.3, 19.374], [2.612, 3.931, 23.845], [5.056, 7.432, 23.803], [1.18, 0.431, 22.311], [6.408, 0.289, 15.704], [2.351, 7.346, 18.546], [1.18, 3.931, 22.308], [3.784, 0.26, 19.849], [2.612, 0.43, 23.85], [7.513, 3.944, 18.519], [9.017, 5.685, 23.41], [2.01, 3.838, 18.072], [0.923, 1.856, 18.025], [10.311, 3.932, 23.778], [8.904, 7.478, 19.868], [10.308, 0.435, 23.778], [5.056, 3.934, 23.804], [6.389, 9.434, 18.18], [5.013, 2.188, 21.847], [6.333, 2.269, 18.181], [7.656, 3.593, 15.427], [5.004, 9.14, 19.732], [3.699, 7.439, 20.13], [2.295, 2.179, 22.032], [7.416, 7.527, 18.165], [1.18, 7.432, 22.308], [9.016, 9.185, 23.41], [5.05, 9.477, 16.416], [7.539, 5.686, 22.031], [0.963, 7.345, 20.156], [3.998, 8.515, 17.987], [7.87, 7.435, 23.845], [6.425, 3.936, 22.329], [10.265, 9.185, 21.823], [6.701, 3.794, 12.636], [0.941, 0.496, 20.228], [0.877, 3.865, 19.951], [3.902, 8.61, 14.925], [8.141, 5.561, 13.878], [3.35, 2.568, 18.851], [1.962, 3.281, 16.187], [3.947, 5.341, 15.434], [5.906, 5.612, 15.669], [0.802, 5.781, 18.103], [10.214, 6.745, 16.456], [7.699, 1.43, 14.257], [4.237, 7.644, 12.831], [6.209, 0.397, 20.289], [2.618, 4.18, 14.299], [1.276, 6.568, 11.898], [0.885, 1.208, 15.562], [9.219, 0.975, 15.65], [3.465, 0.294, 16.854], [7.892, 0.638, 17.471], [8.331, 0.316, 12.463], [10.141, 4.912, 15.338], [1.291, 9.206, 18.397]]}, "structure_after_r2SCAN": {"cell_angstrom": [10.5, 10.5, 29.0], "elements": "O Si Si Si O O O Si O O O O O O O Si O O Si Si O O Si O O Si O O Si O Si O Si O Si O O O Si O O O O O Si Si O O O Si O O O O Si O O Si O O O O O Si O Si O Si Si Si O O O O Hf O O O Hf Hf O Hf O Hf Hf O O Hf O O O O Hf O O O O Hf Hf O O O Hf O O Hf O O O O Hf O Hf Hf O O Hf Hf Hf O O O O O O O O O Hf O O Hf Hf Hf Hf O O O O Hf O O O O O O O O O Dy O Gd Dy Dy O Dy Dy Gd O O Dy O O O", "tags": "00010101100101010011101101110001011110000001000010010101011110101100010112121211111222221212111212222222112122211212121121221211112122121122211111111111111111111111", "positions_angstrom": [[7.743, 0.365, 5.483], [9.655, 6.299, 8.102], [7.18, 1.645, 6.358], [8.852, 6.995, 11.066], [1.966, 5.513, 5.685], [2.817, 4.107, 9.619], [10.245, 7.582, 7.317], [2.66, 9.505, 10.226], [1.468, -0.045, 10.807], [6.762, 8.245, 5.289], [7.498, 1.3, 7.936], [9.507, 0.104, 9.895], [8.402, 5.485, 7.451], [5.784, 1.334, 11.824], [0.429, 5.288, 8.024], [8.439, 10.001, 10.973], [3.124, 0.401, 6.71], [3.268, 7.054, 7.448], [2.667, 8.081, 15.002], [0.44, 0.932, 10.02], [9.929, 7.138, 12.206], [9.973, 4.476, 5.732], [7.241, 5.164, 12.662], [4.353, 2.962, 13.262], [5.882, 6.712, 7.276], [9.197, 4.028, 14.54], [6.921, 7.193, 16.112], [6.912, 10.348, 10.126], [1.796, 0.036, 7.58], [5.55, 1.588, 6.159], [4.544, 6.226, 8.034], [1.839, 9.439, 15.064], [3.195, 3.532, 8.126], [9.552, 6.626, 9.648], [4.006, 4.844, 10.495], [9.49, 2.924, 13.321], [5.125, 3.706, 10.748], [1.057, 1.199, 8.474], [6.973, 10.341, 8.485], [4.412, 6.795, 5.15], [4.245, 4.676, 7.652], [9.366, 8.758, 5.298], [4.045, 2.17, 8.235], [7.779, 5.796, 11.283], [7.913, 9.271, 5.878], [8.308, 4.665, 6.054], [7.144, 5.593, 5.251], [2.264, 9.379, 8.625], [6.011, 6.008, 13.216], [2.872, 6.86, 5.87], [5.365, 10.351, 8.127], [4.64, 6.144, 9.652], [7.734, 9.245, 7.527], [2.765, 8.11, 10.999], [6.051, 6.814, 5.664], [4.053, 10.377, 10.388], [7.751, 3.126, 6.028], [5.429, -0.106, 11.221], [1.005, 4.382, 12.326], [3.471, 5.49, 11.852], [2.282, 7.141, 13.676], [1.903, 3.441, 7.114], [8.187, 8.432, 10.789], [0.908, 4.65, 6.591], [0.191, 2.231, 10.951], [5.437, 2.899, 12.136], [0.64, 10.018, 6.609], [0.274, 8.526, 6.117], [4.538, 0.976, 7.277], [0.448, 2.876, 12.455], [1.712, 7.989, 5.48], [5.614, 9.119, 12.105], [9.5, 2.027, 17.742], [2.911, 5.156, 21.729], [10.659, 1.627, 19.369], [10.884, 1.661, 21.522], [9.578, 8.162, 17.34], [2.912, 8.657, 21.732], [5.684, 1.484, 19.431], [5.506, 5.288, 19.461], [6.54, 3.433, 19.828], [10.532, 5.236, 19.442], [2.341, 7.091, 16.253], [4.378, 8.656, 23.129], [7.042, -0.087, 22.027], [8.157, 1.664, 21.73], [5.63, 5.162, 21.545], [7.042, 6.91, 22.027], [1.438, 2.05, 13.408], [5.673, -0.09, 23.502], [9.345, 3.569, 19.671], [8.488, 3.413, 23.546], [10.728, 8.658, 19.385], [3.889, 4.892, 18.349], [6.697, 5.103, 17.791], [8.155, 8.662, 21.732], [9.224, 5.323, 17.636], [4.378, 1.655, 23.129], [9.634, 1.661, 23.11], [10.927, 6.911, 23.476], [8.486, -0.086, 23.545], [10.883, 5.16, 21.522], [4.377, 5.156, 23.127], [5.629, 8.661, 21.546], [6.841, 6.895, 19.754], [2.942, 0.014, 18.259], [3.23, 6.905, 23.545], [9.644, -0.18, 19.179], [3.23, 3.406, 23.545], [5.673, 6.907, 23.502], [1.798, -0.094, 22.01], [6.913, -0.185, 15.525], [2.928, 6.836, 18.326], [1.798, 3.406, 22.007], [4.361, -0.244, 19.594], [3.229, -0.095, 23.55], [8.104, 3.419, 18.088], [9.634, 5.16, 23.109], [2.582, 3.379, 17.893], [1.507, 1.395, 17.766], [10.928, 3.408, 23.478], [9.5, 6.993, 19.584], [10.925, -0.09, 23.478], [5.673, 3.409, 23.503], [6.926, 8.917, 17.948], [5.63, 1.663, 21.546], [6.925, 1.748, 17.882], [8.092, 3.369, 15.565], [5.545, 8.636, 19.478], [4.288, 6.919, 19.892], [2.912, 1.654, 21.731], [7.954, 7.041, 17.947], [1.797, 6.907, 22.007], [9.634, 8.66, 23.11], [5.604, 8.98, 16.215], [8.157, 5.161, 21.73], [1.542, 6.826, 19.895], [4.588, 7.934, 17.735], [8.488, 6.91, 23.544], [7.042, 3.412, 22.028], [10.883, 8.66, 21.522], [6.878, 3.559, 12.601], [1.539, 0.026, 19.951], [1.468, 3.368, 19.695], [4.297, 8.281, 14.745], [8.329, 5.263, 13.871], [3.936, 2.066, 18.574], [2.372, 3.012, 15.976], [4.219, 5.206, 15.229], [6.214, 5.257, 15.526], [1.365, 5.307, 17.844], [10.712, 6.447, 16.26], [7.979, 1.152, 14.215], [4.45, 7.397, 12.704], [6.798, -0.108, 19.99], [2.794, 4.109, 14.169], [1.382, 6.472, 11.841], [1.225, 1.021, 15.37], [9.588, 0.611, 15.4], [4.167, -0.197, 16.727], [8.453, 0.049, 17.288], [8.453, 0.141, 12.383], [10.581, 4.639, 15.049], [1.896, 8.716, 18.218]]}, "notes_on_the_results": {"known_limit": "Where our DFT code holds a lanthanide's 4f shell in the core, it uses pslibrary's PAW files with an added f projector. That projector was set by agreement with VASP, so a repeat in VASP isn't wholly independent. "}, "run_times": ["melt and quench of 2 cells with the learned potential PET-MAD, 64 runs (164 atoms): 3,601 to 6,739 s each on 4 vCPUs (AMD EPYC).", "r²SCAN relaxation in VASP, 128 runs (164 atoms): 1,107 to 6,938 s each on 16 vCPUs (AMD EPYC, Intel Xeon).", "HSE06 single point in VASP, 4 runs (164 atoms): 1,391 to 2,169 s each on 16 vCPUs (AMD EPYC, Intel Xeon)."]}